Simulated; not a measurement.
{"material": "amorphous La₁O₁.₂₉N₀.₁₄ on GaN", "family": "amorphous insulators on GaN and silicon carbide", "design": {"channel": "GaN", "host": "La", "guest": null, "share": 0.3, "nitrogen": 0.1}, "what": "one cell of amorphous La₁O₁.₂₉N₀.₁₄", "formula": "La37N5O48", "method": "Quenched from the melt with the learned potential PET-MAD, which also gave the vibrations, and relaxed with its cell in r²SCAN (our DFT code). The gap with vibrations is from one snapshot, so its difference from the gap at rest is noisy. A gap is at Γ. It passes over one filled level for every 20 anions, and up to as many empty ones that are spread over fewer than ten atoms. The optical permittivity is from r²SCAN in VASP.", "check_against_measurements": {"summary": "Barriers for holes were compared with 18 photoemission values from three groups, mostly of simple oxides on GaN. A change of insulator within one group's values was 0.63 eV off, against 1.03 eV for predicting no change, but among the metal oxides alone it was hardly better than predicting no change. Barriers for electrons failed the same check (1.6 eV off, no better than no change), and oxynitrides, the interface's own dipole and the other properties are unchecked.", "properties": {"barrier for holes": {"bar": "missed, with an error in a change of 0.63 eV, where 0.5 was allowed and predicting no change gives 1.03", "least_change_taken_as_resolved": "0.65 eV"}}, "failed": {"barrier for electrons": "an error in a change of 1.63 eV, against a bar of 0.50 and 1.60 for predicting no change"}}, "known_limit": "Against 12 measured cases on GaN and SiC, ten of this method's conduction edges were within about 0.8 eV, as often high as low. MgO's was about 3 eV too low, and that of an oxide of Al and Ti 1.5 eV too high. So a change in the barrier for electrons between insulators was no better than predicting none.", "caveats": ["By our own rule, a cell is partly crystallised if its cations' strongest Bragg peak is over half a perfect crystal's. Glassy ones have 0.15 to 0.4 of it, and some lie between.", "The hybrid's gaps of these glasses can miss those of real films by about 2 eV either way. Silica's is 9.9 eV against a measured 8.9 (Afanas'ev and Stesmans, 2000), and MgO's barriers on GaN are 2.3 eV for holes and 0.1 for electrons, against a measured 1.2 and 2.8 (Supardan and colleagues, 2019)."], "quench_ps": 13.8, "partly_crystallised": false, "density_g_cm3": 6.101, "optical_permittivity_zz": 4.543, "gap_ev": {"r2scan": 2.725, "hse06": 3.495, "dielectric_dependent_pbe0": 3.998, "dielectric_dependent_pbe0_with_vibrations": 3.956}, "cations": {"La": {"anions_around": 5.946, "median_bond_angstrom": 2.449}}, "largest_force_left_ev_angstrom": 0.033, "structure_from_learned_potential": {"lattice_angstrom": [[11.705, 0.0, 0.0], [0.0, 11.705, 0.0], [0.0, 0.0, 11.705]], "sites_fractional": [["O", 0.1581, 0.5409, 0.2676], ["La", 0.9943, 0.4747, 0.9852], ["La", 0.5227, 0.4642, 0.6206], ["O", 0.2987, 0.7292, 0.0404], ["La", 0.9005, 0.0183, 0.2997], ["La", 0.1789, 0.0909, 0.3431], ["O", 0.4982, 0.9884, 0.0559], ["O", 0.09, 0.7071, 0.7098], ["La", 0.221, 0.0109, 0.7592], ["La", 0.0315, 0.1966, 0.6167], ["La", 0.5612, 0.0509, 0.2495], ["La", 0.2819, 0.6737, 0.6316], ["N", 0.6378, 0.0126, 0.8523], ["O", 0.3974, 0.4679, 0.2414], ["La", 0.6666, 0.8491, 0.4547], ["La", 0.7908, 0.1918, 0.0749], ["O", 0.5862, 0.6721, 0.0718], ["La", 0.269, 0.4559, 0.4094], ["N", 0.8405, 0.8335, 0.9072], ["O", 0.1966, 0.289, 0.3095], ["O", 0.2153, 0.4775, 0.6163], ["O", 0.8213, 0.2291, 0.2763], ["La", 0.7779, 0.3449, 0.773], ["O", 0.9538, 0.3106, 0.0805], ["O", 0.1588, 0.7477, 0.4777], ["La", 0.8074, 0.5399, 0.4371], ["La", 0.7715, 0.6914, 0.7714], ["O", 0.1654, 0.2047, 0.7811], ["O", 0.6873, 0.5112, 0.7213], ["La", 0.9579, 0.9167, 0.0367], ["O", 0.4974, 0.9455, 0.534], ["La", 0.5272, 0.9033, 0.7242], ["La", 0.5599, 0.3538, 0.3216], ["O", 0.4008, 0.5585, 0.7465], ["La", 0.5084, 0.1476, 0.9114], ["O", 0.7786, 0.9911, 0.1337], ["N", 0.839, 0.1895, 0.6587], ["La", 0.5184, 0.6556, 0.2635], ["O", 0.9112, 0.5349, 0.2658], ["O", 0.1871, 0.3587, 0.0279], ["O", 0.9158, 0.0945, 0.9415], ["O", 0.4091, 0.0642, 0.7492], ["La", 0.0976, 0.1778, 0.9868], ["La", 0.7601, 0.2053, 0.4734], ["O", 0.6802, 0.3958, 0.4867], ["O", 0.5653, 0.1755, 0.4172], ["N", 0.5475, 0.2512, 0.1381], ["O", 0.4208, 0.3551, 0.4784], ["O", 0.4124, 0.462, 0.9751], ["La", 0.9931, 0.342, 0.2879], ["O", 0.7392, 0.8542, 0.6484], ["La", 0.0271, 0.5163, 0.6511], ["La", 0.4283, 0.1626, 0.5654], ["O", 0.6632, 0.4915, 0.214], ["O", 0.9376, 0.8337, 0.3713], ["O", 0.5968, 0.7521, 0.8366], ["O", 0.3564, 0.0857, 0.2491], ["O", 0.2105, 0.8846, 0.2685], ["O", 0.4031, 0.6528, 0.4643], ["La", 0.1387, 0.7427, 0.901], ["La", 0.7953, 0.6349, 0.1455], ["O", 0.1453, 0.9454, 0.9459], ["O", 0.8858, 0.6478, 0.5889], ["La", 0.4418, 0.6636, 0.9093], ["La", 0.9957, 0.8218, 0.5687], ["La", 0.3104, 0.9421, 0.095], ["La", 0.8255, 0.0099, 0.7724], ["N", 0.5041, 0.8544, 0.2984], ["La", 0.2887, 0.3913, 0.8173], ["O", 0.6816, 0.2795, 0.9272], ["O", 0.0534, 0.078, 0.1692], ["O", 0.7306, 0.015, 0.3915], ["La", 0.6544, 0.8747, 0.0029], ["O", 0.2559, 0.0639, 0.5288], ["O", 0.0205, 0.7015, 0.076], ["La", 0.6026, 0.4343, 0.0335], ["O", 0.9655, 0.4052, 0.8017], ["O", 0.0303, 0.996, 0.6703], ["O", 0.9948, 0.1486, 0.4251], ["O", 0.3044, 0.1323, 0.0003], ["La", 0.2607, 0.5344, 0.1], ["O", 0.4631, 0.3077, 0.7256], ["La", 0.0845, 0.7249, 0.283], ["O", 0.7007, 0.6845, 0.3431], ["O", 0.7993, 0.5227, 0.9837], ["La", 0.3436, 0.2608, 0.1465], ["O", 0.1733, 0.5499, 0.8943], ["O", 0.3266, 0.8079, 0.7824], ["La", 0.3521, 0.8629, 0.4197], ["O", 0.9634, 0.4034, 0.4914]]}, "structure_after_r2scan": {"lattice_angstrom": [[12.136, -0.328, -0.066], [-0.328, 11.679, -0.124], [-0.066, -0.124, 11.489]], "sites_fractional": [["O", 0.1554, 0.5259, 0.257], ["La", 0.0157, 0.47, 0.9781], ["La", 0.5262, 0.463, 0.6297], ["O", 0.3153, 0.7269, 0.0426], ["La", 0.897, 0.0197, 0.3051], ["La", 0.1766, 0.0843, 0.3462], ["O", 0.4963, 0.9938, 0.0575], ["O", 0.0893, 0.706, 0.7118], ["La", 0.2207, 0.0119, 0.7498], ["La", 0.0232, 0.1972, 0.6292], ["La", 0.5614, 0.0601, 0.2544], ["La", 0.2716, 0.6696, 0.6274], ["N", 0.6373, 0.0175, 0.8573], ["O", 0.4032, 0.4703, 0.2413], ["La", 0.6546, 0.865, 0.4654], ["La", 0.8045, 0.1917, 0.071], ["O", 0.597, 0.6625, 0.0648], ["La", 0.2758, 0.4582, 0.4067], ["N", 0.8195, 0.8, 0.9421], ["O", 0.2001, 0.2819, 0.3052], ["O", 0.1976, 0.4718, 0.6037], ["O", 0.8363, 0.2303, 0.2716], ["La", 0.7807, 0.3615, 0.7836], ["O", 0.97, 0.3076, 0.0778], ["O", 0.1435, 0.7368, 0.4765], ["La", 0.7999, 0.5535, 0.4149], ["La", 0.7576, 0.6965, 0.7721], ["O", 0.167, 0.2008, 0.7825], ["O", 0.6641, 0.5119, 0.7645], ["La", 0.9596, 0.9141, 0.0284], ["O", 0.4928, 0.9514, 0.5355], ["La", 0.5153, 0.9071, 0.7307], ["La", 0.5586, 0.3637, 0.33], ["O", 0.394, 0.5567, 0.7328], ["La", 0.5125, 0.1489, 0.9181], ["O", 0.7833, 0.9945, 0.1322], ["N", 0.8325, 0.1972, 0.6622], ["La", 0.525, 0.6567, 0.2625], ["O", 0.9184, 0.5677, 0.2555], ["O", 0.1971, 0.3534, 0.0178], ["O", 0.9203, 0.0883, 0.9365], ["O", 0.4064, 0.0648, 0.754], ["La", 0.1043, 0.1712, 0.9901], ["La", 0.7685, 0.2277, 0.4705], ["O", 0.6817, 0.4071, 0.4975], ["O", 0.5716, 0.1868, 0.4211], ["N", 0.5448, 0.2565, 0.1445], ["O", 0.4189, 0.3563, 0.4773], ["O", 0.4199, 0.4545, 0.9721], ["La", 0.0061, 0.3438, 0.2894], ["O", 0.7345, 0.8616, 0.6545], ["La", 0.0174, 0.5161, 0.634], ["La", 0.4296, 0.1612, 0.5634], ["O", 0.6746, 0.5007, 0.2232], ["O", 0.941, 0.8327, 0.366], ["O", 0.5869, 0.759, 0.8337], ["O", 0.3604, 0.0844, 0.263], ["O", 0.2121, 0.8802, 0.2644], ["O", 0.3769, 0.657, 0.4495], ["La", 0.1575, 0.7413, 0.9021], ["La", 0.8114, 0.6384, 0.1029], ["O", 0.1419, 0.9418, 0.9387], ["O", 0.8781, 0.6451, 0.5925], ["La", 0.4461, 0.6537, 0.9052], ["La", 0.9942, 0.8174, 0.5675], ["La", 0.3146, 0.9398, 0.0972], ["La", 0.8122, 0.0235, 0.7671], ["N", 0.5067, 0.8547, 0.2926], ["La", 0.2869, 0.3841, 0.812], ["O", 0.6861, 0.2795, 0.9314], ["O", 0.0497, 0.0651, 0.1706], ["O", 0.7331, 0.0285, 0.3959], ["La", 0.6492, 0.8767, 0.0119], ["O", 0.2581, 0.0549, 0.5339], ["O", 0.0279, 0.6986, 0.0607], ["La", 0.6035, 0.4317, 0.0369], ["O", 0.9748, 0.4016, 0.7913], ["O", 0.0197, 0.9995, 0.669], ["O", 0.0066, 0.1539, 0.428], ["O", 0.3023, 0.1277, 0.0081], ["La", 0.2721, 0.5301, 0.0981], ["O", 0.4545, 0.3067, 0.7249], ["La", 0.0771, 0.7116, 0.2779], ["O", 0.6562, 0.6761, 0.4068], ["O", 0.8216, 0.5024, 0.9686], ["La", 0.3471, 0.2577, 0.1529], ["O", 0.1922, 0.5479, 0.8948], ["O", 0.3264, 0.8082, 0.7779], ["La", 0.3527, 0.8595, 0.4083], ["O", 0.9399, 0.404, 0.4748]]}, "run_times": ["r²SCAN and HSE06 on the channel's crystal in our DFT code (4 atoms): 11 s on 16 vCPUs (Intel Xeon).", "melt, quench and vibrations of the glass with PET-MAD, 6 runs (90 atoms): 1,530 to 3,086 s each on 4 vCPUs (AMD EPYC).", "r²SCAN relaxation of the glass in our DFT code, 6 runs (90 atoms): 169 to 448 s each on 16 vCPUs (AMD EPYC, Intel Xeon).", "levels of the glass in our DFT code, once with HSE06 and twice with dielectric-dependent PBE0, 6 runs (90 atoms): 265 to 980 s each on 16 vCPUs (AMD EPYC, Intel Xeon).", "melt and quench of the insulator on the channel with PET-MAD, 10 runs (274 atoms): 891 to 1,240 s each on 16 vCPUs (Intel Xeon).", "r²SCAN relaxation of the stack in our DFT code, 10 runs (364 atoms): 626 to 1,572 s each on 16 vCPUs (Intel Xeon)."]}